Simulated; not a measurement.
{"formula": "MnPt", "space_group": "P4/mmm", "property": "relaxed structure and ground state", "method": {"name": "BLYP", "program": "dft", "in_general": "The crystal is relaxed with density functional theory in a plane-wave PAW code, using BLYP, a GGA functional, with spin. DFT starts from a learned potential's guess (PET-MAD or PET-OMat) where that lies near the starting structure, and from the starting structure too where the guess goes far. A few collinear magnetic orders are tried wherever a moment survives, and the relaxation keeps the starting symmetry unless such an order lowers it. All this is at 0 K, for perfectly ordered crystals, without zero-point energy, spin–orbit coupling, a Hubbard U or long-range dispersion forces."}, "structure": {"cell": {"a": 2.869, "c": 3.751}, "sites": [["Mn", "1a", 0, 0, 0], ["Pt", "1d", 0.5, 0.5, 0.5]], "relaxed_in": "BLYP", "starting_structure": "a measured one from the Crystallography Open Database", "before_relaxation": {"space_group": "P4/mmm", "cell": {"a": 2.83, "c": 3.66}, "sites": [["Mn", "1a", 0, 0, 0], ["Pt", "1d", 0.5, 0.5, 0.5]]}}, "values": {"volume_Å3_per_atom": 15.43, "density_g_per_cm3": 13.45, "formation_energy_eV_per_atom": -0.491, "band_gap_eV": 0.0, "magnetic_order": "antiferromagnetic", "net_spin_moment_μB_per_formula_unit": 0.0, "largest_atomic_spin_moment_μB": 3.74}, "measured": ["Measured at an unlisted temperature: a = 2.830 Å and c = 3.660 Å (Philosophical Magazine, Serie 8 10, 291, 1964; COD 1523307). The relaxed volume is 5.3% larger."], "notes_on_the_results": {"notes": ["Relaxed MnPt: space group P4/mmm, 2 atoms in the primitive cell, 15.43 Å³ per atom, 13.45 g/cm³", "Neighbours: Mn has 8 Pt at 2.76 Å and 4 Mn at 2.87 Å [cuboctahedron]. Pt has 8 Mn at 2.76 Å and 4 Pt at 2.87 Å [cuboctahedron].", "Formation energy: −0.491 eV per atom, from α-Mn (space group I-43m, taken as ferrimagnetic, unlike the real metal) and fcc Pt (space group Fm-3m).", "Magnetism: antiferromagnetic, with no net moment. Spins are opposed in all of the Mn–Mn pairs at 2.87 Å and in none at 3.75 Å. The spins form alternating (110) layers, 2.0 Å apart. The moments within atomic spheres, whose radii are about 0.4 of each atom's shortest bond and so grow with it, are Mn ±3.74 μB.", "This is the lowest state found from 19 collinear starts. On one structure from earlier in the search, far from the final one, rougher runs with fewer k-points give the states these energies in meV per Mn, by the share of Mn–Mn pairs that are opposed: all at 2.87 Å and none at 3.34 Å, −162; this order (all at 2.87 Å and half at 3.34 Å), −135; all at 2.87 Å and all at 3.34 Å, −118; none at 2.87 Å and half at 3.34 Å, −64; parallel, 0. With each relaxed and with the full k-points, this state lies 242 meV per Mn below parallel spins. The order that is lowest in the list ends 126 meV per Mn above this one. The list leaves out further states, from +107 up.", "Band gap (BLYP): none, so it is a metal. Its electrons could fill whole bands, but these overlap the next by at least 1.65 eV. The density of states at the Fermi level, averaged over about 0.1 eV, is 0.16 per eV per atom."]}, "run_times": {"this_calculation": ["BLYP single point, 27 runs (spin-polarised): from 4 s (2 atoms, 288 k-points) to 9 s (8 atoms, 432 k-points, light settings) on 4 vCPUs (AMD EPYC), summing to 2.7 min.", "BLYP relaxation, 7 runs (spin-polarised): from 5 s (4 atoms, 588 k-points, 2 steps) to 21 s (2 atoms, 6,292 k-points, 5 steps) on 4 vCPUs (AMD EPYC), summing to 95 s.", "BLYP relaxation, 3 runs (4 atoms, spin-polarised): from 9 s to 17 s (both of those: 3,328 k-points, 5 steps) on 16 vCPUs (AMD EPYC), summing to 37 s.", "BLYP single point (2 atoms, 1,568 k-points, spin-polarised, light settings): 4 s on 4 vCPUs (AMD EPYC).", "BLYP single point with band energies (4 atoms, 3,328 k-points, bands at 295 k-points, spin-polarised): 13 s on 4 vCPUs (AMD EPYC).", "Together these used 28 vCPU-minutes."]}}